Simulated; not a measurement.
{"formula": "Mg3AuZn2", "space_group": "Cmmm", "property": "relaxed structure and formation energy", "method": {"name": "r²SCAN", "program": "dft", "known_error": "On alloys and other crystals with few anions or none in our tests, it missed measured formation enthalpies by 0.05 eV per atom and volumes by 1.5% on average. Its competing phases and elements may have used any of our builds. Put on one zero, their energies agreed within 0.13 meV per atom in nine of ten, but about one magnetic run in fifty ended in another state."}, "notes": ["The values with spin–orbit coupling rest on a further run, with no atom moved. All the others leave it out.", "The hull is built from a list of measured and predicted phases of these elements, in the same method. Most of those were relaxed by a learned potential and then loosely by DFT, which in a few left the potential's cell as it was.", "In our tests the cohesive energies of 22 transition metals missed by 0.4 eV per atom on average, and a compound carries its elements' errors in proportion.", "The states at the Fermi level are averaged over about 0.1 eV.", "A label such as Mg1 counts that element's sites, in the structure's order.", "The formation energy is relative to hcp Mg, fcc Au and hcp Zn.", "Our list of phases has no other structure of this formula, so none was compared."], "values": {"formation_energy_eV_per_atom": -0.263, "energy_above_hull_meV_per_atom": 75, "cohesive_energy_eV_per_atom": 2.18, "band_gap_eV": 0.0, "states_at_fermi_level_per_eV_per_atom": 0.29, "unenhanced_sommerfeld_coefficient_mJ_per_K2_per_mol_of_atoms": 0.68, "density_g_per_cm3": 6.38, "volume_Å3_per_atom": 17.37, "magnetic_order": "none", "formation_energy_with_spin_orbit_eV_per_atom": -0.267, "band_gap_with_spin_orbit_eV": 0.0, "states_at_fermi_level_with_spin_orbit_per_eV_per_atom": 0.29, "dimensions_of_bonding": 3, "is_polar": false, "nearest_neighbours_Å": {"Mg–Au": 2.8, "Mg–Zn": 2.82}, "neighbours": {"Mg1": "4 Au at 2.83 Å, 4 Zn at 2.87 Å and 6 Mg (4 at 3.19 and 2 at 3.35 Å)", "Mg2": "2 Au at 2.80 Å, 6 Zn (2 at 2.82 and 4 at 2.83 Å) and 6 Mg (2 at 3.19, 2 at 3.28 and 2 at 3.35 Å)", "Au": "8 Mg (4 at 2.80 and 4 at 2.83 Å) and 4 Zn at 3.26 Å", "Zn": "8 Mg (2 at 2.82, 4 at 2.83 and 2 at 2.87 Å), 2 Zn at 3.15 Å and 2 Au at 3.26 Å"}, "shortest_distances_of_other_pairs_Å": {"Au–Au": 3.35}, "lowest_mixture_of_other_formulas": [{"formula": "MgZn2", "space_group": "P6_3/mmc", "share_of_atoms": 0.5, "formation_energy_eV_per_atom": -0.165, "structure_is_from": "the Materials Project"}, {"formula": "Mg2Au", "space_group": "Pnma", "share_of_atoms": 0.5, "formation_energy_eV_per_atom": -0.512}], "energy_above_that_mixture_meV_per_atom": 75}, "structure": {"cell": {"a": 4.551, "b": 13.676, "c": 3.348}, "sites": [["Mg", "2a", 0, 0, 0], ["Mg", "4i", 0, 0.3363, 0], ["Au", "2c", 0.5, 0, 0.5], ["Zn", "4j", 0, 0.1703, 0.5]], "relaxed_in": "r²SCAN", "before_relaxation": {"source": "a calculated one from the Alexandria database", "space_group": "Cmmm", "cell": {"a": 4.739, "b": 14.178, "c": 3.217}, "sites": [["Mg", "2a", 0, 0, 0], ["Mg", "4i", 0, 0.3373, 0], ["Au", "2c", 0.5, 0, 0.5], ["Zn", "4j", 0, 0.1715, 0.5]]}}, "notes_on_the_results": {"notes": ["DFT reaches this structure both by itself and after a learned potential has taken the relaxation's first steps. No distortion of lower symmetry was looked for, except any that an order of spins or orbitals brings, so the crystal may be unstable against one.", "No lower state came from starting with parallel spins."]}, "run_times": {"relaxation_and_ground_state": ["The learned potential PET-MAD, first guess at the structure, which DFT may not use (6 atoms): 9 s on 4 vCPUs (Intel Xeon).", "r²SCAN single point, 10 runs (6 atoms): from 8 s (105 k-points, spin-polarised) to 16 s (864 k-points) on 4 vCPUs (AMD EPYC), summing to 1.8 min.", "r²SCAN relaxation, 4 runs (6 atoms): from 13 s (128 k-points, 6 steps) to 19 s (168 k-points, 9 steps) on 4 vCPUs (AMD EPYC), summing to 66 s.", "r²SCAN relaxation (6 atoms, 864 k-points, 9 steps): 16 s on 16 vCPUs (AMD EPYC).", "r²SCAN single point with band energies (6 atoms, 384 k-points, bands at 318 k-points): 8 s on 16 vCPUs (AMD EPYC).", "r²SCAN single point with density of states (6 atoms, 243 k-points, 1,944-point k-mesh for the density of states): 12 s on 4 vCPUs (AMD EPYC).", "r²SCAN+SOC single point with density of states (6 atoms, 243 k-points, 1,944-point k-mesh for the density of states): 18 s on 16 vCPUs (AMD EPYC).", "Together these used 24 vCPU-minutes."]}}